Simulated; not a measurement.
{"formula": "BaHo2CoO5", "space_group": "Pnma", "property": "phonon spectrum", "method": {"name": "harmonic phonons by finite displacements in r²SCAN+U", "program": "Our DFT code for the forces and phonopy 4.13 for the interpolation, with our own scripts for the force constants and sums", "known_error": "In our tests of r²SCAN, 11 of 136 crystals with a measured structure had an imaginary mode, and in 7 crystals whose lowest mode was at 20i to 73i cm⁻¹, VASP's lay within 9 cm⁻¹ of it."}, "notes": ["The force constants are from frozen waves at 8 distinct wavevectors, on a superlattice that is at least 11 Å across.", "Its magnetic state has less symmetry than its space group, as has any distortion that comes with it, which can split modes, and where it makes two kinds of one named point, the softer is listed.", "The LO–TO splitting is from Born charges and ε∞ found by perturbation theory in our DFT code with PBEsol+U, on the crystal as relaxed in PBEsol+U, with a U of 3.32 eV on Co, so the longitudinal modes and the highest frequency are less sure than the rest.", "The zone's boundary is listed only where a wave doubles the cell.", "The dispersion's lines are in the reciprocal axes of the conventional cell, and run from Γ up to the wave that doubles the primitive cell. A point with * is interpolated, which is least sure for the lowest branches, and can make a real mode imaginary. At ζ = 0 the longitudinal modes have their shift for that direction. The moments make some equivalent directions unlike. Each line is only one of those, and its indices don't say which. Only the lowest and the highest modes are listed, and … stands for the rest.", "A negative frequency is an imaginary one.", "Wavevectors q are in the reciprocal axes of the conventional cell.", "Our tests of these vibrations against measurement had no crystal with a partly filled 4f shell in the core.", "The remaining notes are on the crystal's structure and ground state.", "Ho is calculated as trivalent, with its 4f electrons held in the core, so their moment and levels are left out. Its PAW file is pslibrary's, regenerated with an added f projector that was set by agreement with VASP.", "In our tests on oxides, the gap in r²SCAN with a U missed measured ones by 0.5 eV on average, and was about as often too wide as too narrow.", "r²SCAN+U can choose the wrong magnetic order, or give one to a crystal that really has none."], "caution": "Some of these results are doubtful; see the notes after them.", "structure": {"cell": {"a": 12.227, "b": 5.692, "c": 7.03}, "sites": [["Ba", "4c", 0.0992, 0.25, 0.0789], ["Ho", "4c", 0.2083, 0.25, 0.6211], ["Ho", "4c", 0.4256, 0.25, 0.9016], ["Co", "4c", 0.3468, 0.25, 0.307], ["O", "4c", 0.3977, 0.25, 0.577], ["O", "8d", 0.0654, 0.5029, 0.6665], ["O", "8d", 0.2247, 0.4991, 0.3618]], "relaxed_in": "r²SCAN+U (U = 2.3 eV on Co)", "starting_structure": "a measured one from the Crystallography Open Database"}, "values": {"has_imaginary_modes": true, "most_imaginary_frequency_cm-1": -105, "most_imaginary_at": "Γ", "highest_frequency_cm-1": 619, "optical_frequencies_at_gamma_cm-1": [-105, -104, -86, -73, 64, 68, 74, 77, 84, 89, 92, 93, 96, 99, 102, 104, 108, 114, 115, 118, 120, 126, 128, 129, 131, 134, 136, 138, 139, 140, 143, 147, 148, 154, 158, 166, 166, 176, 178, 180, 189, 191, 195, 200, 205, 210, 214, 235, 248, 249, 253, 254, 259, 259, 267, 272, 275, 277, 279, 280, 287, 290, 300, 313, 315, 315, 317, 320, 354, 362, 363, 364, 367, 367, 372, 373, 392, 393, 395, 400, 402, 404, 416, 424, 429, 434, 445, 447, 453, 466, 469, 481, 487, 488, 500, 515, 536, 543, 560, 581, 584, 592, 595, 611, 612], "frequencies_at_zone_boundary_cm-1": {"q = (0, 0, 1/2)": [-101, -101, -84, -84, 57, 57, 68, 68, 81, 81, 82, 82, 84, 84, 88, 88, 99, 99, 103, 103, 108, 108, 116, 116, 119, 119, 133, 133, 139, 139, 141, 141, 151, 151, 155, 155, 166, 166, 172, 172, 182, 182, 185, 185, 192, 192, 195, 195, 208, 208, 232, 232, 246, 246, 253, 253, 257, 257, 272, 272, 290, 290, 293, 293, 296, 296, 307, 307, 313, 313, 355, 355, 364, 364, 364, 364, 380, 380, 381, 381, 391, 391, 395, 395, 428, 428, 435, 435, 449, 449, 463, 463, 476, 476, 482, 482, 493, 493, 539, 539, 548, 548, 587, 587, 598, 598, 618, 618], "q = (1/2, 0, 1/2)": [-97, -97, -90, -90, 62, 62, 71, 71, 71, 71, 75, 75, 83, 83, 93, 93, 100, 100, 108, 108, 115, 115, 118, 118, 125, 125, 128, 128, 138, 138, 141, 141, 144, 144, 150, 150, 170, 170, 171, 171, 184, 184, 185, 185, 192, 192, 194, 194, 207, 207, 231, 231, 244, 244, 255, 255, 262, 262, 276, 276, 279, 279, 283, 283, 309, 309, 309, 309, 314, 314, 343, 343, 370, 370, 371, 371, 372, 372, 377, 377, 392, 392, 396, 396, 430, 430, 444, 444, 445, 445, 467, 467, 472, 472, 476, 476, 499, 499, 536, 536, 556, 556, 581, 581, 602, 602, 618, 618], "q = (1/2, 0, 0)": [-96, -96, -89, -89, 42, 42, 43, 43, 73, 73, 76, 76, 94, 94, 94, 94, 99, 99, 104, 104, 107, 107, 120, 120, 120, 120, 128, 128, 134, 134, 139, 139, 145, 145, 155, 155, 156, 156, 170, 170, 177, 177, 189, 189, 191, 191, 202, 202, 218, 218, 240, 240, 252, 252, 253, 253, 257, 257, 279, 279, 282, 282, 283, 283, 303, 303, 314, 314, 318, 318, 347, 347, 357, 357, 374, 374, 380, 380, 389, 389, 394, 394, 402, 402, 420, 420, 429, 429, 445, 445, 457, 457, 476, 476, 490, 490, 499, 499, 545, 545, 559, 559, 578, 578, 605, 605, 607, 607], "q = (0, 1/2, 0)": [-15, -15, 29, 29, 70, 70, 75, 75, 80, 80, 84, 84, 88, 88, 97, 97, 110, 110, 117, 117, 120, 120, 121, 121, 122, 122, 134, 134, 145, 145, 152, 152, 156, 156, 172, 172, 174, 174, 181, 181, 189, 189, 192, 192, 226, 226, 232, 232, 233, 233, 243, 243, 248, 248, 256, 256, 275, 275, 287, 287, 295, 295, 296, 296, 319, 319, 329, 329, 332, 332, 352, 352, 362, 362, 394, 394, 396, 396, 399, 399, 411, 411, 414, 414, 423, 423, 425, 425, 437, 437, 450, 450, 484, 484, 490, 490, 507, 507, 521, 521, 558, 558, 574, 574, 578, 578, 592, 592], "q = (1/2, 1/2, 0)": [18, 18, 18, 18, 73, 73, 73, 73, 83, 83, 83, 83, 91, 91, 91, 91, 110, 110, 111, 111, 121, 121, 122, 122, 131, 131, 131, 131, 144, 144, 144, 144, 168, 168, 168, 168, 177, 177, 177, 177, 191, 191, 191, 191, 226, 226, 226, 226, 238, 238, 238, 238, 252, 252, 252, 252, 281, 281, 281, 281, 296, 296, 296, 296, 324, 324, 324, 324, 348, 348, 348, 348, 376, 376, 376, 376, 396, 396, 396, 396, 411, 411, 411, 411, 422, 422, 423, 423, 447, 447, 447, 447, 486, 486, 486, 486, 512, 512, 512, 512, 571, 571, 571, 571, 582, 582, 582, 582], "q = (0, 1/2, 1/2)": [36, 36, 40, 45, 78, 78, 86, 86, 89, 89, 90, 90, 91, 91, 101, 101, 105, 105, 108, 108, 112, 112, 112, 113, 124, 124, 131, 131, 145, 145, 156, 156, 159, 159, 165, 165, 177, 178, 181, 181, 187, 187, 191, 192, 225, 225, 227, 227, 235, 236, 239, 239, 244, 244, 246, 246, 278, 278, 281, 281, 289, 289, 305, 305, 318, 318, 329, 329, 351, 351, 358, 358, 368, 368, 373, 373, 389, 389, 396, 396, 417, 417, 422, 422, 424, 424, 434, 434, 434, 434, 450, 450, 462, 463, 468, 469, 520, 520, 524, 525, 542, 542, 563, 563, 598, 598, 599, 599], "q = (1/2, 1/2, 1/2)": [36, 36, 39, 39, 83, 83, 83, 83, 89, 89, 90, 90, 94, 94, 95, 95, 107, 107, 107, 107, 114, 114, 114, 114, 126, 126, 126, 126, 150, 150, 151, 151, 166, 166, 166, 166, 177, 177, 177, 177, 189, 189, 189, 189, 226, 226, 226, 226, 236, 236, 236, 236, 245, 245, 245, 245, 278, 278, 278, 278, 302, 302, 302, 302, 320, 320, 320, 320, 354, 354, 354, 354, 372, 372, 372, 372, 393, 393, 393, 393, 419, 419, 419, 419, 430, 430, 430, 430, 440, 440, 441, 441, 465, 465, 465, 465, 521, 521, 521, 521, 554, 554, 554, 554, 599, 599, 599, 599]}, "dispersion_cm-1": {"(ζ, 0, 0)": {"ζ = 0": [-105, -104, -86, -73, 0, 0, 0, 64, 68, 74, 77, 84, 92, 93, 93, 96, 99, "…", 584, 592, 595, 612, 612], "ζ = 1/24*": [-105, -104, -87, -73, 4, 4, 6, 64, 67, 74, 77, 84, 91, 93, 93, "…", 584, 593, 595, 612, 612], "ζ = 1/4*": [-103, -99, -89, -78, 21, 23, 38, 58, 59, 75, 76, 88, 91, 95, 97, "…", 583, 597, 600, 610, 611], "ζ = 1/2": [-96, -96, -89, -89, 42, 42, 43, 43, 73, 73, 76, 76, 94, 94, 94, 94, 99, 99, 104, 104, 107, 107, 120, 120, 120, 120, 128, 128, 134, 134, "…", 545, 545, 559, 559, 578, 578, 605, 605, 607, 607]}, "(0, ζ, 0)": {"ζ = 0": [-105, -104, -86, 0, 0, 0, 64, 68, 74, 77, 84, 86, 89, 92, 93, 96, 99, "…", 584, 592, 595, 611, 612], "ζ = 1/4*": [-62, -50, -13, 40, 47, 61, 73, 75, 79, 80, 85, 87, 90, 94, 95, "…", 577, 582, 584, 603, 608], "ζ = 1/2": [-15, -15, 29, 29, 70, 70, 75, 75, 80, 80, 84, 84, 88, 88, 97, 97, 110, 110, 117, 117, 120, 120, 121, 121, 122, 122, 134, 134, 145, 145, "…", 521, 521, 558, 558, 574, 574, 578, 578, 592, 592]}, "(0, 0, ζ)": {"ζ = 0": [-105, -104, -86, -73, 0, 0, 0, 64, 68, 74, 77, 84, 89, 92, 93, 97, 102, "…", 589, 595, 602, 611, 612], "ζ = 1/24*": [-105, -104, -86, -73, 5, 7, 10, 64, 68, 74, 77, 84, 89, 91, 93, "…", 589, 595, 602, 611, 612], "ζ = 1/4*": [-104, -100, -86, -78, 31, 38, 58, 70, 72, 75, 75, 79, 85, 88, 92, "…", 588, 596, 600, 614, 617], "ζ = 1/2": [-101, -101, -84, -84, 57, 57, 68, 68, 81, 81, 82, 82, 84, 84, 88, 88, 99, 99, 103, 103, 107, 107, 116, 116, 119, 119, 133, 133, 139, 139, "…", 539, 539, 548, 548, 587, 587, 598, 598, 618, 618]}}, "density_of_states": {"bin_width_cm-1": 40, "percent_of_modes": [1, 5, 13, 11, 9, 5, 8, 7, 4, 8, 7, 5, 4, 3, 4, 2], "percent_imaginary": 2.2}, "mean_frequency_cm-1": null, "zero_point_energy_meV_per_atom": null, "vibrational_entropy_J_per_K_mol_atoms": null, "isochoric_heat_capacity_J_per_K_mol_atoms": null}, "ground_state": {"method": "r²SCAN+U", "program": "our DFT code", "energy_above_hull_meV_per_atom": 0, "magnetic_order_without_4f_moments": "antiferromagnetic"}, "notes_on_the_results": {"notes": ["There are imaginary modes at 5 of the 8 wavevectors that were calculated. The lowest calculated mode is 105i cm⁻¹ at Γ. It has 47% of its kinetic energy on O, 22% on Co and 21% on Ba. O moves furthest. So the crystal would distort at 0 K, unless zero-point motion prevents it. Heat can make such a structure stable, which harmonic phonons can't show.", "The optical frequencies at Γ are without the shift of the longitudinal modes, which takes none above the highest.", "The sums over the modes don't count as values, since they need every mode to be real. With every imaginary mode, which is 2.2% of all, taken as a real one of the same size, the sums over the zone give a mean frequency of 274 cm⁻¹, a zero-point energy of 51.0 meV per atom, and at 298 K an entropy of 25.4 and a heat capacity of 21.0 J/(K·mol of atoms).", "The forces are those of its calculated antiferromagnetic order at 0 K.", "The remaining notes are on the crystal's structure and ground state.", "Learned potentials relaxed some other structures of this formula and put them higher, and DFT didn't calculate them, so one may still be lower."]}, "run_times": {"this_property": ["Our DFT code, r²SCAN+U single point, 248 runs (spin-polarised): from 92 s (72 atoms, 16 k-points) to 32 min (144 atoms, 8 k-points) on 16 vCPUs, summing to 43 h.", "Our DFT code, PBEsol+U single point, 3 runs (72 atoms, spin-polarised): from 4.9 min (16 k-points) to 9.6 min (48 k-points) on 16 vCPUs (Intel Xeon), summing to 21 min.", "Our DFT code, PBEsol+U search for the lowest filling of the orbitals (72 atoms, 4 k-points, spin-polarised, light settings): 5.9 min on 16 vCPUs (Intel Xeon).", "Our DFT code, PBEsol+U relaxation (72 atoms, 16 k-points, spin-polarised, 8 steps): 29 min on 16 vCPUs (Intel Xeon).", "Our DFT code, PBEsol+U single point with band energies (72 atoms, 48 k-points, bands at 55 k-points, spin-polarised): 6.6 min on 32 vCPUs (Intel Xeon).", "Our DFT code, PBEsol+U single point with band energies (72 atoms, 48 k-points, bands at 20 k-points, spin-polarised): 8.4 min on 16 vCPUs (Intel Xeon).", "Our DFT code, PBEsol+U DFPT permittivity and Born charges with their ground state (72 atoms, 16 k-points, 64-point k-mesh for the field's response in a reduced basis, spin-polarised): 52 min on 32 vCPUs (Intel Xeon).", "phonopy, phonon spectrum and thermal properties from given force constants (36 atoms): 11 s on 4 vCPUs (AMD EPYC).", "phonopy, phonon density of states from given force constants (36 atoms): 4 s on 4 vCPUs (AMD EPYC).", "phonopy, phonon dispersion from given force constants (36 atoms): 2 s on 4 vCPUs (AMD EPYC).", "Together these used 735 vCPU-hours."]}}